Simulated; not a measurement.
{"formula": "Ba3Pt4Zn2In2", "space_group": "P-3m1", "property": "optical response and colour of a metal", "method": {"name": "r²SCAN", "program": "dft", "known_error": "In our tests on 21 metals, its reflectance near 633 nm missed the measured one by 4 percentage points in the median, but by 19 to 28 in copper, TiN and AuAl₂, and in an earlier test by 38 in VN."}, "notes": ["The spectrum is that of independent particles, without local fields or spin–orbit coupling. The free electrons' damping isn't calculated, but taken as 0.1 eV. The transitions between bands are smeared by 0.1 eV, and their lifetimes, which would smooth peaks and dips, are left out.", "A reflectance is a flat surface's at normal incidence, and the colour is that of its mirror reflection in daylight. They and ε are means over polarisations. The film is free-standing and has that mean ε, and the sunlight is AM1.5G. The sphere is far smaller than the wavelength, and a value for a range is a mean over photon energy.", "The lowest plasmon is taken as the first energy at which ε₁ rises through zero with an ε₂ under 2, or under 5 if that zero is sharp. The strongest peak of energy loss can lie far higher."], "structure": {"cell": {"a": 4.498, "c": 16.627}, "sites": [["Ba", "1a", 0, 0, 0], ["Ba", "2c", 0, 0, 0.2738], ["Pt", "2d", "1/3", "2/3", 0.1341], ["Pt", "2d", "1/3", "2/3", 0.6025], ["Zn", "2d", "1/3", "2/3", 0.8642], ["In", "2d", "1/3", "2/3", 0.4374]], "relaxed_in": "r²SCAN", "starting_structure": "a calculated one from the Alexandria database"}, "values": {"unscreened_plasma_energy_of_free_electrons_eV": 3.5, "least_unscreened_plasma_energy_over_polarisations_eV": 2.53, "polarisation_of_plasmon_and_onset": "across c", "lowest_plasmon_eV": 6.57, "interband_onset_eV": null, "reflectance_percent": {"450 nm": 46, "550 nm": 56, "633 nm": 57, "650 nm": 57}, "permittivity_at_633_nm": {"ε1": -4.7, "ε2": 18}, "interband_ε2": {"0.5 eV": 53, "0.75 eV": 36, "1 eV": 29, "1.25 eV": 22, "1.5 eV": 20, "2 eV": 17, "3 eV": 9.9, "5 eV": 4.0}, "plasmonic_quality_−ε1/ε2_at_633_nm": 0.27, "colour_CIELAB": {"L*": 79, "a*": 0, "b*": 9, "C*": 9}, "sunlight_absorbed_by_an_opaque_piece_percent": 44, "daylight_through_a_10_nm_film_percent": 32, "width_of_hyperbolic_range_eV": 0.0, "absorption_of_a_small_sphere_in_water_um2_per_um3": {"400 to 700 nm": 22, "700 to 1350 nm": 6.5}, "mean_interband_ε2_from_800_to_2500_nm": 30}, "ground_state": {"method": "r²SCAN", "program": "dft", "energy_above_hull_meV_per_atom": 74, "magnetic_order": "none"}, "notes_on_the_results": {"notes": ["The free electrons' plasma energy is 3.50 eV (3.9 across c and 2.5 along c). The plasmon is given for light polarised across c, where the crystal conducts best. With the transitions between bands, the lowest plasmon lies at 6.57 eV, where that polarisation's ε₁ rises through zero and ε₂, with the free electrons' part, is 1.6. By axis, the lowest plasmons are: 6.57 eV across c and 5.43 eV (a zero at 0.75 eV is too damped) along c.", "For light polarised across c, the ε₂ of the transitions between bands is already over 1 at 0.3 eV, the lowest energy that is looked at, so no onset is given. A clear window, in which it stays under 1 just above the plasmon, is looked for only where the plasmon lies under 5 eV.", "At 633 nm, by axis, ε is −7.8 + 19i across c and 1.5 + 16i along c. Depending on the polarisation, it reflects 62% across c and 48% along c, a contrast of 14 points.", "The absorption of a small sphere of it in water has no strong, clear peak between 0.5 and 5 eV, but rises to 126 μm² per μm³ by 5 eV. The sphere's plasmon needs ε₁ near −3.5 and a small ε₂.", "From 5.43 eV to 6.56 eV, ε₁ is negative for one polarisation and positive for another, and that is the widest of several such stretches. But to count as hyperbolic it has to be larger in size than ε₂ in both, and no such range is 0.05 eV wide. Within that stretch it comes nearest at 5.68 eV, where ε is −1.6 + 2.0i across c and 1.3 + 2.7i along c."]}, "run_times": {"this_property": ["r²SCAN single point with independent-particle optics (11 atoms, 225 k-points, 194 bands, k·p interpolation between the k-points): 89 s on 4 vCPUs (AMD EPYC)."]}}